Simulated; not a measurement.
{"formula": "Zr3MnRu2", "space_group": "P4/mmm", "property": "electric field gradients and quadrupole couplings", "method": {"name": "r²SCAN", "program": "dft", "known_error": "In our tests on 74 crystals, none a known magnet or with a U, 83 quadrupole couplings lay typically 10% from the measured ones, but small ones can be far off, and in four salts with nearly degenerate d orbitals Fe's Mössbauer splittings were mostly 1.6 to 3 times too large."}, "notes": ["The gradients are for atoms at rest. Vzz is the tensor's principal value of largest size. A coupling is the size of eQVzz/h, for the isotope's tabulated quadrupole moment Q (Stone, IAEA, INDC(NDS)-0833, 2021). A site's number counts its element's sites in the structure's order.", "The gradients are those of the magnetic state, whose order, uneven filling of the orbitals or slight distortion can give a site a gradient or an asymmetry that the structure's symmetry forbids. Where it makes a site's atoms differ, the largest is given. An NQR line leaves out the hyperfine field of that order, which would split it.", "The remaining notes are on the crystal's structure and ground state.", "r²SCAN can give a metal moments that are too large, or that the real one lacks, and can choose the wrong order."], "caution": "Some of these results are doubtful; see the notes after them.", "structure": {"cell": {"a": 3.261, "c": 9.892}, "sites": [["Zr", "1a", 0, 0, 0], ["Zr", "2g", 0, 0, 0.3284], ["Mn", "1d", 0.5, 0.5, 0.5], ["Ru", "2h", 0.5, 0.5, 0.1633]], "relaxed_in": "r²SCAN", "starting_structure": "a calculated one from the Alexandria database"}, "values": {"sites": {"Zr1": {"Vzz_1e21_V_per_m2": -0.86, "asymmetry": 0.0, "isotope": "91Zr", "quadrupole_coupling_size_MHz": 3.68, "highest_NQR_line_MHz": 1.1}, "Zr2": {"Vzz_1e21_V_per_m2": -0.14, "asymmetry": 0.0, "isotope": "91Zr", "quadrupole_coupling_size_MHz": 0.594, "highest_NQR_line_MHz": 0.178}, "Mn": {"Vzz_1e21_V_per_m2": 0.65, "asymmetry": 0.0, "Vzz_axis": "along c", "isotope": "55Mn", "quadrupole_coupling_size_MHz": 5.19, "highest_NQR_line_MHz": 1.56}, "Ru": {"Vzz_1e21_V_per_m2": 0.56, "asymmetry": 0.0, "isotope": "101Ru", "quadrupole_coupling_size_MHz": 6.28, "highest_NQR_line_MHz": 1.88}}}, "ground_state": {"method": "r²SCAN", "program": "dft", "energy_above_hull_meV_per_atom": 51, "magnetic_order": "antiferromagnetic"}, "notes_on_the_results": {"notes": ["At Mn, a coarser mesh of k-points changes the gradient by 16%.", "By Löwdin's projections, Mn's d orbitals hold 5.74 electrons, and dxy + dx²−y² − (dxz + dyz)/2 − dz² is −0.03, with z along the axis of Vzz. These counts move charge from anions to cations, so they compare only between sites with like neighbours, and to about 0.03 electron. A positive imbalance makes Vzz more positive, but uneven p orbitals, which aren't counted, often outweigh it.", "At Zr1, Zr2 and Ru, a coarser mesh of k-points may change the gradient by up to a quarter, or by 0.04 × 10²¹ V/m² where it is small.", "The remaining notes are on the crystal's structure and ground state.", "Against the structure on which the magnetic orders were first compared, the lowest one's relaxation strains the crystal by up to 2.2%."]}, "run_times": {"this_property": ["r²SCAN single point with electric field gradients, 2 runs (12 atoms, spin-polarised): 23 s (484 k-points) and 43 s (900 k-points) on 16 vCPUs (AMD EPYC).", "r²SCAN single point (12 atoms, 484 k-points, spin-polarised): 28 s on 16 vCPUs (AMD EPYC).", "Together these used 25 vCPU-minutes."]}}